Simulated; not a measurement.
{"molecule": "PCl2(OEt)", "what": "The cross section and rate for the ionisation of dichloro(ethoxy)phosphine by electrons, with its polarisability, in the gas", "formula": "C2H5Cl2OP", "ligands": {"OEt": "ethoxo"}, "about": "Each species is calculated as one molecule in vacuum, in its lowest form found. Molecules are chosen to fill series, and some have never been made.", "series": ["The ions of MCl2(OEt), in the gas", "The ions of PCl2X, in the gas", "The ions of PCl₃₋ₙ(OEt)ₙ, in the gas"], "method": {"structure": "The lowest form found of the neutral, a singlet, from starts that the learned potential OrbMol-v2 proposed. It was relaxed in ωB97X-D3(BJ), in PySCF.", "cross_section": "The binary-encounter-Bethe (BEB) model of Kim and Rudd (Phys. Rev. A 50, 3954), a formula with no fitted constant, on the binding and kinetic energies of Hartree–Fock orbitals from PySCF 2.15.1. Those are in def2-TZVP. The level with the largest share (94%) of the orbital that ωB97X-D3(BJ)'s ion lacks is moved to ωB97M-V's vertical ionisation energy, as is any that lies above that, and the others keep Hartree–Fock's energies, which are often too deep. The rates depend strongly on those levels, so they're rougher than the peak. It's the total over all the ions that a collision gives, but leaves out excitation followed by autoionisation. Orbitals of like energies are listed together. Atoms beyond Ne have that basis uncontracted, and SBKJC core potentials, after Huo and Kim (Chem. Phys. Lett. 319, 576). Ionisation from those cores is left out.", "on_G₀W₀'s_levels": "The same sum, on ωB97X-D3(BJ)'s orbitals in that basis, with their binding energies from PySCF's G₀W₀ (density-fitted, by analytic continuation), and with no level moved. Each estimates a band of the photoelectron spectrum, without spin–orbit coupling, though beyond about 20 eV a real band often breaks up into satellites. Levels that DFT puts deeper than 40 eV only keep DFT's energies, and are marked so. A level's make-up is Löwdin's, in the free atoms' orbitals.", "dipole_and_polarisability": "ωB97M-V without its VV10 term, in PySCF, with all electrons in x2c-TZVPPall and diffuse functions. The polarisability is the electronic part alone, from the dipole in small static fields."}, "checks_against_measurements": ["On 13 measured peak cross sections of main-group molecules (etchants, CO2 and halides of Si, Ga, Ge and Sn), BEB on Hartree–Fock's levels is off by a mean of 1.54 Å² (20.6%), and it misses the limits that were set beforehand (20% in values, 50% in their differences, and 85% of those with the right sign). Its mean signed error is -9.8%, and its largest is 3.71 Å². Its differences between related molecules are 38% off, and 10 of the 11 that are clearly not zero have the right sign. On those 13, BEB on G₀W₀'s levels is off by 22.7%, and misses the limits too. On 7 more (alcohols, oxides of nitrogen and C2H2), which are too few to judge, the two are off by 12.5% and 20.6%, or 16.1% and 19.5% with a rough value for SiMe4.", "The rates, and the cross sections away from the peak, aren't checked.", "On 240 measured photoelectron bands up to 20 eV, of 50 small closed-shell molecules with no metal (matched in order), G₀W₀ is off by a mean of 0.24 eV (1.6%) and at most 1.0 eV, which passes the limit of 3% that was set beforehand. On 58 measured first bands of closed shells, many with heavy atoms, G₀W₀ is off by a mean of 0.15 eV (1.3%) and at most 0.5 eV, which passes the limit of 3% that was set beforehand. Radicals' aren't checked.", "On 16 measured polarisabilities (of hydrides, halides, three metallocenes and OsO4), ωB97M-V is off by a mean of 0.31 Å³ (3.6%), which passes the limit of 6% that was set beforehand, as do its trends. It had no case like this one, so this counts as unchecked."], "vertical_ionisation_energy_eV": {"ωB97M-V": 10.1, "PBE0-D3(BJ)": 9.92, "r²SCAN-D4": 9.77, "B2GP-PLYP-D3(BJ)": 10.02, "CCSD(T)": 10.14}, "Hartree–Fock_orbitals_[binding_eV,kinetic_eV,electrons]": [[10.6, 24.5, 2, "moved to the ionisation energy"], [12.2, 25.7, 2], [12.7, 26.1, 2], [13.2, 29.8, 2], [13.2, 42.6, 2], [14.1, 22.9, 2], [14.1, 39.3, 2], [14.7, 28.6, 2], [15.2, 29.3, 2], [16.2, 28.9, 2], [17.1, 41.7, 2], [18.3, 31.5, 2], [18.8, 33.4, 2], [21.6, 33.1, 2], [24.1, 37.5, 2], [28.5, 38.1, 2], [29.7, 15.0, 2], [31.0, 14.8, 2], [38.6, 66.5, 2], [306.6, 435.9, 4], [560.7, 794.4, 2]], "BEB_cross_section_Å²": {"12 eV": 0.29, "15 eV": 1.52, "20 eV": 4.84, "30 eV": 9.88, "50 eV": 14.2, "70 eV": 15.2, "100 eV": 14.9, "200 eV": 11.9, "500 eV": 6.94, "1000 eV": 4.2}, "its_peak": {"eV": 76, "Å²": 15.3}, "BEB_rate_coefficient_for_Maxwellian_electrons_m³_per_s": {"kT = 2 eV": {"value": 2.4e-16, "with_the_methods'_highest_and_lowest_ionisation_energies": [2.3e-16, 2.7e-16]}, "kT = 3 eV": {"value": 2.3e-15, "with_the_methods'_highest_and_lowest_ionisation_energies": [2.2e-15, 2.4e-15]}, "kT = 5 eV": {"value": 1.7e-14, "with_the_methods'_highest_and_lowest_ionisation_energies": [1.7e-14, 1.7e-14]}, "kT = 10 eV": {"value": 9.7e-14, "with_the_methods'_highest_and_lowest_ionisation_energies": [9.7e-14, 9.9e-14]}}, "on_G₀W₀'s_levels": {"G₀W₀_levels_[binding_eV,kinetic_eV,electrons,make-up]": [[10.2, 25.9, 2, "43% Cl 3p, 30% P 3p"], [11.4, 28.4, 2, "91% Cl 3p"], [11.8, 34.4, 2, "75% Cl 3p, 21% O 2p"], [12.1, 36.3, 4, "54% Cl 3p, 24% O 2p"], [13.0, 36.9, 2, "32% C 2p, 30% Cl 3p"], [13.2, 24.1, 2, "66% Cl 3p"], [13.9, 30.2, 2, "36% C 2p, 27% H 1s"], [14.5, 29.9, 2, "50% C 2p, 35% H 1s"], [15.0, 26.3, 2, "41% Cl 3p"], [15.6, 39.5, 2, "36% O 2p, 35% C 2p"], [16.9, 32.4, 2, "27% Cl 3p, 21% O 2p"], [17.1, 31.1, 2, "46% C 2p, 23% O 2p"], [19.5, 33.0, 2, "18% C 2p"], [21.6, 37.8, 2, "28% C 2s, 23% H 1s"], [25.0, 15.1, 2, "88% Cl 3s"], [25.1, 39.1, 2, "49% C 2s, 22% H 1s"], [26.3, 15.7, 2, "69% Cl 3s"], [32.7, 65.7, 2, "63% O 2s"], [280.6, 435.5, 4, "99% C 1s", "DFT's"], [524.2, 793.8, 2, "100% O 1s", "DFT's"]], "BEB_cross_section_Å²": {"12 eV": 0.326, "15 eV": 2.12, "20 eV": 6.01, "30 eV": 11.7, "50 eV": 16.3, "70 eV": 17.2, "100 eV": 16.7, "200 eV": 13.1, "500 eV": 7.64, "1000 eV": 4.61}, "its_peak": {"eV": 73, "Å²": 17.2}, "BEB_rate_coefficient_for_Maxwellian_electrons_m³_per_s": {"kT = 2 eV": 3.1e-16, "kT = 3 eV": 2.9e-15, "kT = 5 eV": 2.1e-14, "kT = 10 eV": 1.2e-13}, "agreement": "Its first level, at 10.24 eV, is 1% above ωB97M-V's vertical ionisation energy. Its peak is 13% above that on Hartree–Fock's levels, and its rate at kT = 3 eV is 28% above theirs."}, "in_ωB97M-V": {"dipole_moment_D": 2.23, "mean_polarisability_Å³": 12.5}, "atoms_in_ωB97X-D3(BJ)_Å": "P 0.000 0.000 0.000; Cl 1.655 -0.955 -0.799; Cl -0.573 1.047 -1.693; C -2.495 -3.007 -0.526; C -1.432 -2.058 -1.031; O -1.072 -1.172 0.050; H -2.119 -3.595 0.314; H -2.785 -3.690 -1.327; H -3.380 -2.457 -0.200; H -1.794 -1.450 -1.863; H -0.533 -2.589 -1.349", "run_times": ["ωB97X-D3(BJ) relaxations of a neutral species, with its vibrations, and its single points in four functionals and with spin–orbit coupling, and its ions at that structure, its Hartree–Fock orbitals and its dipole in small fields, in PySCF (11 atoms): 511 s on 8 vCPUs (AMD EPYC).", "ωB97X-D3(BJ) single points of a neutral and its cation, with the neutral's Hartree–Fock orbitals and G0W0 levels, in PySCF (11 atoms): 105 s on 4 vCPUs (AMD EPYC)."]}